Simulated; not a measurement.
{"formula": "PrP3O9·3H2O", "space_group": "P-6", "property": "phonon spectrum", "method": {"name": "harmonic phonons by finite displacements in r²SCAN", "program": "Our DFT code for the forces and phonopy 4.13 for the interpolation, with our own scripts for the force constants and sums", "known_error": "In our tests of r²SCAN, 11 of 136 crystals with a measured structure had an imaginary mode, and in 7 crystals whose lowest mode was at 20i to 73i cm⁻¹, VASP's lay within 9 cm⁻¹ of it."}, "notes": ["The force constants are from frozen waves at 4 distinct wavevectors, on a superlattice that is at least 12 Å across.", "The LO–TO splitting is from Born charges and ε∞ found by perturbation theory in our DFT code with r²SCAN.", "The optical frequencies at Γ are without the shift of the longitudinal modes.", "The zone's boundary is listed only where a wave doubles the cell.", "The dispersion's lines are in the reciprocal axes of the conventional cell, and run from Γ up to the wave that doubles the primitive cell. A point with * is interpolated, which is least sure for the lowest branches, and can make a real mode imaginary. At ζ = 0 the longitudinal modes have their shift for that direction. A mode with * that lies below the lowest calculated one may be the interpolation's own error.", "A negative frequency is an imaginary one.", "Our tests of these vibrations against measurement had no crystal with a partly filled 4f shell in the core.", "The remaining notes are on the crystal's structure and ground state.", "Pr is calculated as trivalent, with its 4f electrons held in the core, so their moment and levels are left out. Its PAW file is pslibrary's, regenerated with an added f projector that was set by agreement with VASP.", "Pr's filled 4f level can really lie above the anions' bands, and narrow the gap greatly.", "The gap in r²SCAN is usually too narrow, unless a real 4f level lies inside it."], "caution": "Some of these results are doubtful; see the notes after them.", "values": {"has_imaginary_modes": true, "most_imaginary_frequency_cm-1": -44, "most_imaginary_at": "M", "highest_frequency_cm-1": 3748, "optical_frequencies_at_gamma_cm-1": [65, 65, 84, 111, 111, 117, 132, 132, 145, 145, 165, 166, 218, 218, 245, 272, 272, 279, 301, 301, 305, 309, 309, 350, 357, 357, 366, 366, 401, 441, 441, 444, 444, 473, 475, 489, 489, 502, 502, 576, 599, 624, 662, 753, 753, 922, 1025, 1025, 1104, 1104, 1175, 1248, 1248, 1264, 1649, 1655, 1655, 3679, 3679, 3683, 3724, 3724, 3726], "highest_longitudinal_frequency_at_gamma_cm-1": 3748, "frequencies_at_zone_boundary_cm-1": {"M": [-44, 20, 55, 67, 90, 106, 113, 114, 121, 123, 140, 143, 144, 161, 176, 221, 224, 227, 264, 271, 274, 292, 296, 302, 324, 339, 340, 352, 360, 365, 377, 404, 441, 448, 452, 459, 463, 494, 497, 518, 520, 524, 559, 602, 623, 648, 754, 768, 922, 1033, 1083, 1104, 1127, 1173, 1247, 1250, 1262, 1646, 1655, 1666, 3681, 3681, 3689, 3724, 3725, 3726], "L": [26, 48, 54, 92, 98, 103, 106, 119, 125, 143, 143, 147, 160, 167, 172, 211, 212, 219, 270, 273, 276, 276, 299, 310, 313, 342, 350, 361, 373, 380, 390, 401, 420, 448, 458, 461, 470, 482, 494, 500, 506, 531, 572, 602, 621, 649, 759, 768, 922, 1029, 1058, 1103, 1107, 1176, 1248, 1261, 1300, 1640, 1647, 1652, 3677, 3679, 3681, 3729, 3732, 3735], "A": [37, 37, 75, 75, 88, 88, 97, 118, 136, 136, 141, 155, 155, 176, 185, 208, 208, 219, 272, 274, 274, 300, 300, 323, 327, 327, 333, 358, 358, 371, 371, 417, 417, 426, 459, 459, 469, 491, 491, 500, 500, 533, 538, 602, 642, 651, 759, 759, 922, 1026, 1026, 1107, 1107, 1175, 1244, 1244, 1354, 1644, 1648, 1648, 3676, 3676, 3683, 3728, 3728, 3748]}, "dispersion_cm-1": {"(ζ, 0, 0)": {"ζ = 0": [0, 0, 0, 65, 65, 84, 111, 113, 117, 132, 145, 145, 155, 165, 166, 218, 218, 245, 272, 275, 279, 301, 304, 305, 309, 309, 350, 357, 364, 366, 366, 401, 441, 444, 444, 461, 473, 475, 489, 502, 502, 542, 576, 599, 624, 662, 753, 773, 922, 1025, 1082, 1104, 1134, 1175, 1248, 1248, 1264, 1649, 1655, 1666, 3679, 3683, 3688, 3725, 3725, 3726], "ζ = 1/4*": [-35, 36, 39, 58, 60, 104, 108, 111, 121, 134, 138, 144, 152, 163, 172, 217, 220, 239, 269, 273, 276, 297, 299, 303, 315, 325, 341, 360, 360, 366, 372, 402, 442, 446, 448, 462, 469, 484, 498, 500, 509, 539, 569, 600, 623, 655, 753, 771, 922, 1028, 1083, 1104, 1131, 1174, 1247, 1249, 1263, 1648, 1655, 1666, 3679, 3682, 3688, 3724, 3725, 3726], "ζ = 5/12*": [-45, 27, 53, 65, 86, 105, 112, 112, 122, 125, 141, 143, 145, 161, 175, 219, 223, 230, 264, 272, 274, 293, 296, 302, 322, 337, 340, 353, 360, 365, 376, 404, 441, 447, 452, 459, 464, 493, 498, 513, 517, 530, 560, 601, 623, 649, 753, 768, 922, 1032, 1083, 1104, 1128, 1173, 1247, 1250, 1262, 1646, 1655, 1666, 3680, 3681, 3689, 3724, 3725, 3726], "ζ = 1/2": [-44, 20, 55, 67, 90, 106, 113, 114, 121, 123, 140, 143, 144, 161, 176, 221, 224, 227, 264, 271, 274, 292, 296, 302, 324, 339, 340, 352, 360, 365, 377, 404, 441, 448, 452, 459, 463, 494, 497, 518, 520, 524, 559, 602, 623, 648, 754, 768, 922, 1033, 1083, 1104, 1127, 1173, 1247, 1250, 1262, 1646, 1655, 1666, 3681, 3681, 3689, 3724, 3725, 3726]}, "(ζ, ζ, 0)": {"ζ = 0": [0, 0, 0, 65, 65, 84, 111, 113, 117, 132, 145, 145, 155, 165, 166, 218, 218, 245, 272, 275, 279, 301, 304, 305, 309, 309, 350, 357, 364, 366, 366, 401, 441, 444, 444, 461, 473, 475, 489, 502, 502, 542, 576, 599, 624, 662, 753, 773, 922, 1025, 1082, 1104, 1134, 1175, 1248, 1248, 1264, 1649, 1655, 1666, 3679, 3683, 3688, 3725, 3725, 3726], "ζ = 5/24*": [-45, 35, 60, 63, 72, 104, 112, 112, 121, 127, 140, 143, 147, 162, 174, 218, 221, 233, 266, 271, 275, 296, 298, 301, 319, 335, 339, 356, 360, 365, 375, 403, 441, 448, 450, 460, 464, 490, 499, 508, 514, 535, 562, 601, 623, 651, 753, 769, 922, 1034, 1079, 1105, 1129, 1173, 1247, 1250, 1262, 1647, 1654, 1667, 3680, 3682, 3689, 3724, 3725, 3726], "ζ = 1/3*": [-38, 17, 70, 82, 82, 104, 115, 115, 118, 119, 140, 141, 147, 156, 175, 219, 223, 226, 264, 272, 273, 294, 298, 299, 322, 339, 348, 351, 360, 361, 378, 404, 441, 451, 454, 457, 458, 497, 500, 519, 519, 528, 556, 603, 622, 647, 751, 769, 922, 1045, 1071, 1106, 1127, 1173, 1247, 1251, 1261, 1647, 1652, 1668, 3680, 3681, 3689, 3724, 3725, 3725], "ζ = 1/2": [-44, 20, 55, 67, 90, 106, 113, 114, 121, 123, 140, 143, 144, 161, 176, 221, 224, 227, 264, 271, 274, 292, 296, 302, 324, 339, 340, 352, 360, 365, 377, 404, 441, 448, 452, 459, 463, 494, 497, 518, 520, 524, 559, 602, 623, 648, 754, 768, 922, 1033, 1083, 1104, 1127, 1173, 1247, 1250, 1262, 1646, 1655, 1666, 3681, 3681, 3689, 3724, 3725, 3726]}, "(0, 0, ζ)": {"ζ = 0": [0, 0, 0, 65, 65, 84, 111, 111, 117, 132, 132, 145, 145, 165, 195, 218, 218, 252, 272, 272, 279, 301, 301, 309, 309, 313, 350, 357, 357, 366, 366, 415, 441, 441, 444, 444, 475, 489, 489, 498, 502, 502, 577, 599, 624, 662, 753, 753, 922, 1025, 1025, 1104, 1104, 1175, 1248, 1248, 1355, 1649, 1655, 1655, 3679, 3679, 3683, 3725, 3725, 3748], "ζ = 1/4*": [26, 26, 63, 63, 82, 101, 109, 109, 125, 132, 132, 149, 149, 153, 198, 213, 213, 240, 273, 273, 274, 300, 300, 318, 318, 324, 336, 357, 357, 368, 368, 421, 425, 425, 456, 456, 472, 490, 490, 501, 501, 509, 563, 601, 632, 658, 756, 756, 922, 1025, 1025, 1105, 1105, 1175, 1246, 1246, 1355, 1647, 1651, 1651, 3678, 3678, 3683, 3726, 3726, 3748], "ζ = 1/2": [37, 37, 75, 75, 88, 88, 97, 118, 136, 136, 141, 155, 155, 176, 185, 208, 208, 219, 272, 274, 274, 300, 300, 323, 327, 327, 333, 358, 358, 371, 371, 417, 417, 426, 459, 459, 469, 491, 491, 500, 500, 533, 538, 602, 642, 651, 759, 759, 922, 1026, 1026, 1107, 1107, 1175, 1244, 1244, 1354, 1644, 1648, 1648, 3676, 3676, 3683, 3728, 3728, 3748]}}, "density_of_states": {"bin_width_cm-1": 200, "percent_of_modes": [22, 24, 18, 7, 2, 8, 5, 0, 5, 0, 0, 0, 0, 0, 0, 0, 0, 0, 9], "percent_imaginary": 0.7}, "mean_frequency_cm-1": null, "zero_point_energy_meV_per_atom": null, "vibrational_entropy_J_per_K_mol_atoms": null, "isochoric_heat_capacity_J_per_K_mol_atoms": null}, "structure": {"cell": {"a": 6.672, "c": 6.137}, "sites": [["Pr", "1a", 0, 0, 0], ["H", "6l", 0.0402, 0.4929, 0.1242], ["P", "3k", 0.386, 0.279, 0.5], ["O", "3j", 0.0325, 0.3999, 0], ["O", "3k", 0.476, 0.0974, 0.5], ["O", "6l", 0.2668, 0.2617, 0.2905]], "relaxed_in": "r²SCAN", "starting_structure": "a calculated one from the Materials Project"}, "ground_state": {"method": "r²SCAN", "program": "our DFT code", "energy_above_hull_meV_per_atom": 30, "magnetic_order_without_4f_moments": "none"}, "notes_on_the_results": {"notes": ["There are imaginary modes at 1 of the 4 wavevectors that were calculated. The lowest calculated mode is 44i cm⁻¹ at M. It has 92% of its kinetic energy on O. H moves furthest. So the crystal would distort at 0 K, unless zero-point motion prevents it. Heat can make such a structure stable, which harmonic phonons can't show.", "The sums over the modes don't count as values, since they need every mode to be real. With every imaginary mode, which is 0.7% of all, taken as a real one of the same size, the sums over the zone give a mean frequency of 803 cm⁻¹, a zero-point energy of 149.4 meV per atom, and at 298 K an entropy of 16.5 and a heat capacity of 14.9 J/(K·mol of atoms). The lowest gap in the spectrum runs from 198 to 208 cm⁻¹."]}, "run_times": {"this_property": ["Our DFT code, r²SCAN single point, 27 runs (22 atoms, 48 k-points): 15 to 20 s each on 4 vCPUs (AMD EPYC), summing to 7.9 min.", "Our DFT code, r²SCAN single point, 84 runs (44 atoms, 24 k-points): 8 to 16 s each on 16 vCPUs, summing to 16 min.", "Our DFT code, r²SCAN DFPT permittivity and Born charges with their ground state (22 atoms, 4×4×4 k-mesh): 76 s on 16 vCPUs (AMD EPYC).", "phonopy, phonon spectrum and thermal properties from given force constants (22 atoms): 8 s on 4 vCPUs (AMD EPYC).", "phonopy, phonon density of states from given force constants (22 atoms): 5 s on 4 vCPUs (AMD EPYC).", "phonopy, phonon dispersion from given force constants (22 atoms): 2 s on 4 vCPUs (AMD EPYC).", "Together these used 5.1 vCPU-hours."]}}